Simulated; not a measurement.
{"series": "Core levels after adsorption of the compounds MF3 on bare amorphous InGaZnO₄", "what_changes": "the central atom M", "about": "These values are gathered from the members' own records, and the series may have further members that aren't given here. A pair of members is compared in the methods that have both. The methods disagree on it if two put it in opposite orders, each by more than any stated margin, and it's otherwise too close to tell if one is within that margin. Signs are counted likewise. A percentage is null where the mean size is within the margin. Agreement between methods doesn't show that they're right.", "quantities": [{"quantity": "shift of the named atom's line from the free molecule's, in eV", "methods_and_checks": ["Plane-wave PAW DFT in VASP 6.6.1, as the difference of total energies with and without a core hole, corrected on a surface for the hole's periodic images. Each functional takes the same structure, which r²SCAN+rVV10 in our DFT code relaxed, mostly from a learned potential's proposal. Each element's binding energies are tied to one measured line, so the functionals' agreement on their size shows little, and it's their changes between members that test them. The runs have a frozen core, and on our test molecules r²SCAN's 2p shifts of Al, Si, P and S were on average 6 to 7% larger than all-electron PySCF's, by up to 0.6 eV, and some metals' were off by as large a share or more. A small shift whose initial- and final-state parts nearly cancel can be off by a larger one. A member with unlike atoms of an element gives the sort that its note names. Unless the quantity names an element, that atom can be of another element from one member to the next, as the one that binds comes first. Outside metals each face has its own zero, its vacuum level, so a change of binding energy between faces includes that of their potentials, and spectra wouldn't show it as it stands. Members can differ in their site and coverage, and their own records have the known errors."], "members": [{"member": "BF3", "note": "1s of B in BF3, bonded to 3 F, and to O of the surface; counted from free BF3's B bonded to 3 F; its sort is unchecked against measurements", "r²SCAN": -3.06, "HSE06": -3.04, "PBEsol": -3.08}, {"member": "ClF3", "note": "1s of F in ClF3, bonded to Zn of the surface; counted from free ClF3's F bonded to Cl (the one at 692.36 eV in r²SCAN, 1.71 Å from its heavy neighbour); its own record has a doubt; its sort is unchecked against measurements", "r²SCAN": -2.6, "HSE06": -2.54, "PBEsol": -2.68}], "agreement": {"margin": 0.1, "all methods": {"on_each_member's_sign": {"agree": 2, "disagree": 0}, "on_each_pair's_order": {"agree": 1, "disagree": 0}}, "HSE06 against r²SCAN": {"on_each_member's_sign": {"agree": 2, "disagree": 0}, "on_each_pair's_order": {"agree": 1, "disagree": 0}, "mean_difference": 0.04, "mean_absolute_difference_as_percent_of_the_mean_size": 1.4, "mean_absolute_difference_in_changes_between_members_as_percent_of_their_mean_size": 8.7}, "PBEsol against r²SCAN": {"on_each_member's_sign": {"agree": 2, "disagree": 0}, "on_each_pair's_order": {"agree": 1, "disagree": 0}, "mean_difference": -0.05, "mean_absolute_difference_as_percent_of_the_mean_size": 1.8, "mean_absolute_difference_in_changes_between_members_as_percent_of_their_mean_size": 13.0}}}, {"quantity": "F 1s binding energy from the clean face's vacuum level, in eV", "methods_and_checks": ["Plane-wave PAW DFT in VASP 6.6.1, as the difference of total energies with and without a core hole, corrected on a surface for the hole's periodic images. Each functional takes the same structure, which r²SCAN+rVV10 in our DFT code relaxed, mostly from a learned potential's proposal. Each element's binding energies are tied to one measured line, so the functionals' agreement on their size shows little, and it's their changes between members that test them. The runs have a frozen core, and on our test molecules r²SCAN's 2p shifts of Al, Si, P and S were on average 6 to 7% larger than all-electron PySCF's, by up to 0.6 eV, and some metals' were off by as large a share or more. A small shift whose initial- and final-state parts nearly cancel can be off by a larger one. A member with unlike atoms of an element gives the sort that its note names. Unless the quantity names an element, that atom can be of another element from one member to the next, as the one that binds comes first. Outside metals each face has its own zero, its vacuum level, so a change of binding energy between faces includes that of their potentials, and spectra wouldn't show it as it stands. Members can differ in their site and coverage, and their own records have the known errors."], "members": [{"member": "BF3", "note": "1s of F in BF3, bonded to B, and to Zn of the surface; its sort is unchecked against measurements", "r²SCAN": 691.74, "HSE06": 691.73, "PBEsol": 691.61}, {"member": "ClF3", "note": "1s of F in ClF3, bonded to Zn of the surface; its own record has a doubt; its sort is unchecked against measurements", "r²SCAN": 689.76, "HSE06": 689.7, "PBEsol": 689.76}], "agreement": {"margin": 0.1, "all methods": {"on_each_member's_sign": {"agree": 2, "disagree": 0}, "on_each_pair's_order": {"agree": 1, "disagree": 0}}, "HSE06 against r²SCAN": {"on_each_member's_sign": {"agree": 2, "disagree": 0}, "on_each_pair's_order": {"agree": 1, "disagree": 0}, "mean_difference": -0.035, "mean_absolute_difference_as_percent_of_the_mean_size": 0.0, "mean_absolute_difference_in_changes_between_members_as_percent_of_their_mean_size": 2.5}, "PBEsol against r²SCAN": {"on_each_member's_sign": {"agree": 2, "disagree": 0}, "on_each_pair's_order": {"agree": 1, "disagree": 0}, "mean_difference": -0.065, "mean_absolute_difference_as_percent_of_the_mean_size": 0.0, "mean_absolute_difference_in_changes_between_members_as_percent_of_their_mean_size": 6.6}}}, {"quantity": "shift from the substrate's own line, of a surface atom that the species has changed, in eV", "methods_and_checks": ["Plane-wave PAW DFT in VASP 6.6.1, as the difference of total energies with and without a core hole, corrected on a surface for the hole's periodic images. Each functional takes the same structure, which r²SCAN+rVV10 in our DFT code relaxed, mostly from a learned potential's proposal. Each element's binding energies are tied to one measured line, so the functionals' agreement on their size shows little, and it's their changes between members that test them. The runs have a frozen core, and on our test molecules r²SCAN's 2p shifts of Al, Si, P and S were on average 6 to 7% larger than all-electron PySCF's, by up to 0.6 eV, and some metals' were off by as large a share or more. A small shift whose initial- and final-state parts nearly cancel can be off by a larger one. A member with unlike atoms of an element gives the sort that its note names. Unless the quantity names an element, that atom can be of another element from one member to the next, as the one that binds comes first. Outside metals each face has its own zero, its vacuum level, so a change of binding energy between faces includes that of their potentials, and spectra wouldn't show it as it stands. Members can differ in their site and coverage, and their own records have the known errors."], "members": [{"member": "BF3", "note": "2p3/2 of surface Zn bonded to 3 O, and to F of the species; its sort is unchecked against measurements", "r²SCAN": 0.51, "HSE06": 0.54, "PBEsol": 0.5}, {"member": "ClF3", "note": "2p3/2 of surface Zn bonded to 3 O, and to F of the species; its own record has a doubt; its sort is unchecked against measurements", "r²SCAN": 0.51, "HSE06": 0.52, "PBEsol": 0.49}], "agreement": {"margin": 0.1, "all methods": {"on_each_member's_sign": {"agree": 2, "disagree": 0}, "on_each_pair's_order": {"agree": 0, "disagree": 0, "too_close_to_tell": 1}}, "HSE06 against r²SCAN": {"on_each_member's_sign": {"agree": 2, "disagree": 0}, "on_each_pair's_order": {"agree": 0, "disagree": 0, "too_close_to_tell": 1}, "mean_difference": 0.02, "mean_absolute_difference_as_percent_of_the_mean_size": 3.9, "mean_absolute_difference_in_changes_between_members_as_percent_of_their_mean_size": null}, "PBEsol against r²SCAN": {"on_each_member's_sign": {"agree": 2, "disagree": 0}, "on_each_pair's_order": {"agree": 0, "disagree": 0, "too_close_to_tell": 1}, "mean_difference": -0.015, "mean_absolute_difference_as_percent_of_the_mean_size": 2.9, "mean_absolute_difference_in_changes_between_members_as_percent_of_their_mean_size": null}}}]}